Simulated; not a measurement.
{"formula": "Sr2Au4Sn3Ge", "space_group": "P-4m2", "property": "optical response and colour of a metal", "method": {"name": "r²SCAN", "program": "dft", "known_error": "In our tests on 21 metals, its reflectance near 633 nm missed the measured one by 4 percentage points in the median, but by 19 to 28 in copper, TiN and AuAl₂, and in an earlier test by 38 in VN."}, "notes": ["The spectrum is that of independent particles, without local fields or spin–orbit coupling. The free electrons' damping isn't calculated, but taken as 0.1 eV. The transitions between bands are smeared by 0.1 eV, and their lifetimes, which would smooth peaks and dips, are left out.", "A reflectance is a flat surface's at normal incidence, and the colour is that of its mirror reflection in daylight. They and ε are means over polarisations. The film is free-standing and has that mean ε, and the sunlight is AM1.5G. The sphere is far smaller than the wavelength, and a value for a range is a mean over photon energy. The dip is the lowest clear local minimum from 390 to 750 nm, and its place is only rough.", "r²SCAN puts the filled d bands of Au too high, so any transitions from them begin too low, in a true metal by some tenths of an eV.", "The lowest plasmon is taken as the first energy at which ε₁ rises through zero with an ε₂ under 2, or under 5 if that zero is sharp. The strongest peak of energy loss can lie far higher. Over 8 eV ε₁ often grazes zero, so the plasmon can be many eV wide, and another zero could have counted. Its energy hasn't been tested against measurement."], "structure": {"cell": {"a": 4.691, "c": 11.072}, "sites": [["Sr", "2g", 0, 0.5, 0.2472], ["Au", "1a", 0, 0, 0], ["Au", "1b", 0.5, 0.5, 0], ["Au", "2g", 0, 0.5, 0.6258], ["Sn", "1c", 0.5, 0.5, 0.5], ["Sn", "2g", 0, 0.5, 0.8683], ["Ge", "1d", 0, 0, 0.5]], "relaxed_in": "r²SCAN", "starting_structure": "a calculated one from the Alexandria database"}, "values": {"unscreened_plasma_energy_of_free_electrons_eV": 4.76, "least_unscreened_plasma_energy_over_polarisations_eV": 3.67, "polarisation_of_plasmon_and_onset": "across c", "lowest_plasmon_eV": 11.83, "interband_onset_eV": null, "reflectance_percent": {"450 nm": 45, "550 nm": 55, "633 nm": 59, "650 nm": 60}, "permittivity_at_633_nm": {"ε1": -6.4, "ε2": 14}, "dip_in_reflectance": {"wavelength_nm": 440, "reflectance_percent": 45}, "interband_ε2": {"0.5 eV": 80, "0.75 eV": 46, "1 eV": 28, "1.25 eV": 22, "1.5 eV": 17, "2 eV": 14, "3 eV": 11, "5 eV": 5.9}, "plasmonic_quality_−ε1/ε2_at_633_nm": 0.46, "colour_CIELAB": {"L*": 79, "a*": 0, "b*": 9, "C*": 9}, "sunlight_absorbed_by_an_opaque_piece_percent": 36, "daylight_through_a_10_nm_film_percent": 34, "width_of_hyperbolic_range_eV": 0.0, "absorption_of_a_small_sphere_in_water_um2_per_um3": {"400 to 700 nm": 22, "700 to 1350 nm": 5.8}, "mean_interband_ε2_from_800_to_2500_nm": 35}, "ground_state": {"method": "r²SCAN", "program": "dft", "energy_above_hull_meV_per_atom": 19, "magnetic_order": "none"}, "notes_on_the_results": {"notes": ["The free electrons' plasma energy is 4.76 eV (5.2 across c and 3.7 along c). The plasmon is given for light polarised across c, where the crystal conducts best. With the transitions between bands, the lowest plasmon lies at 11.83 eV, where that polarisation's ε₁ rises through zero and ε₂, with the free electrons' part, is 0.96.", "For light polarised across c, the ε₂ of the transitions between bands is already over 1 at 0.3 eV, the lowest energy that is looked at, so no onset is given. A clear window, in which it stays under 1 just above the plasmon, is looked for only where the plasmon lies under 5 eV.", "At 633 nm, depending on the polarisation, it reflects 60% across c and 57% along c, a contrast of 3 points.", "The absorption of a small sphere of it in water has no strong, clear peak between 0.5 and 5 eV, but rises to 85 μm² per μm³ by 5 eV. The sphere's plasmon needs ε₁ near −3.5 and a small ε₂.", "From 2.35 eV to 3.33 eV, ε₁ is negative for one polarisation and positive for another. But to count as hyperbolic it has to be larger in size than ε₂ in both, and no such range is 0.05 eV wide. Within that stretch it comes nearest at 2.56 eV, where ε is −5.0 + 9.4i across c and 2.3 + 9.0i along c."]}, "run_times": {"this_property": ["r²SCAN single point with independent-particle optics (10 atoms, 256 k-points, 128-point k-mesh for the optics, 156 bands, k·p interpolation between the k-points): 2.4 min on 4 vCPUs (AMD EPYC)."]}}